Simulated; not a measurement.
{"formula": "Li4CuCo5O12", "space_group": "C2", "property": "electric field gradients and quadrupole couplings", "method": {"name": "r²SCAN+U (U = 3 eV on Cu and 2.3 eV on Co)", "program": "dft", "known_error": "In our tests on 74 crystals, none a known magnet or with a U, 83 quadrupole couplings lay typically 10% from the measured ones, but small ones can be far off, and in four salts with nearly degenerate d orbitals Fe's Mössbauer splittings were mostly 1.6 to 3 times too large."}, "notes": ["The gradients are for atoms at rest. Vzz is the tensor's principal value of largest size. A coupling is the size of eQVzz/h, for the isotope's tabulated quadrupole moment Q (Stone, IAEA, INDC(NDS)-0833, 2021). A site's number counts its element's sites in the structure's order.", "The gradients are those of the magnetic state, whose order, uneven filling of the orbitals or slight distortion can give a site a gradient or an asymmetry that the structure's symmetry forbids. Where it makes a site's atoms differ, the largest is given. An NQR line leaves out the hyperfine field of that order, which would split it.", "The remaining notes are on the crystal's structure and ground state.", "In our tests on ten oxides and oxychlorides of divalent Cu, the gap in r²SCAN with a U missed measured ones by 0.4 eV on average, and was from 1.0 too narrow to 0.4 too wide.", "r²SCAN+U can choose the wrong magnetic order, or give one to a crystal that really has none.", "Where Cu is beyond divalent, the gap and the moments can be false: r²SCAN with a U gave both to LaCuO₃, whose films are paramagnetic metals (Wang et al., arXiv:2504.07369, 2025).", "With a U, an order of the d orbitals can distort a crystal far more than it really does."], "caution": "Some of these results are doubtful; see the notes after them.", "structure": {"cell": {"a": 4.864, "b": 8.377, "c": 9.821, "beta": 99.27}, "sites": [["Li", "4c", 0.0894, 0, 0.2556], ["Li", "4c", 0.0911, 0.3341, 0.2565], ["Cu", "2a", 0, 0.6734, 0], ["Co", "2a", 0, 0.0054, 0], ["Co", "2a", 0, 0.3407, 0], ["Co", "2b", 0, 0.1688, 0.5], ["Co", "2b", 0, 0.5031, 0.5], ["Co", "2b", 0, 0.8334, 0.5], ["O", "4c", 0.1168, 0.1757, 0.8942], ["O", "4c", 0.1375, 0.4948, 0.8934], ["O", "4c", 0.1387, 0.8458, 0.8928], ["O", "4c", 0.1952, 0.9967, 0.6023], ["O", "4c", 0.2008, 0.3379, 0.6022], ["O", "4c", 0.2044, 0.6705, 0.603]], "relaxed_in": "r²SCAN+U (U = 3 eV on Cu and 2.3 eV on Co)", "starting_structure": "a calculated one from the Alexandria database"}, "values": {"sites": {"Li1": {"Vzz_1e21_V_per_m2": 0.042, "asymmetry": 0.19, "isotope": "7Li", "quadrupole_coupling_size_MHz": 0.04, "highest_NQR_line_MHz": 0.02}, "Li2": {"Vzz_1e21_V_per_m2": 0.055, "asymmetry": 0.33, "isotope": "7Li", "quadrupole_coupling_size_MHz": 0.053, "highest_NQR_line_MHz": 0.027}, "Cu": {"Vzz_1e21_V_per_m2": -0.97, "asymmetry": 0.91, "Vzz_axis": "along a", "isotope": "63Cu", "quadrupole_coupling_size_MHz": 5.18, "highest_NQR_line_MHz": 2.93}, "Co1": {"Vzz_1e21_V_per_m2": 0.54, "asymmetry": 0.71, "isotope": "59Co", "quadrupole_coupling_size_MHz": 5.49, "highest_NQR_line_MHz": 1.11}, "Co2": {"Vzz_1e21_V_per_m2": -17.9, "asymmetry": 0.06, "isotope": "59Co", "quadrupole_coupling_size_MHz": 182, "highest_NQR_line_MHz": 38.9}, "Co3": {"Vzz_1e21_V_per_m2": -3.35, "asymmetry": 0.19, "isotope": "59Co", "quadrupole_coupling_size_MHz": 34.1, "highest_NQR_line_MHz": 7.27}, "Co4": {"Vzz_1e21_V_per_m2": 2.38, "asymmetry": 0.15, "isotope": "59Co", "quadrupole_coupling_size_MHz": 24.2, "highest_NQR_line_MHz": 5.18}, "Co5": {"Vzz_1e21_V_per_m2": 14.9, "asymmetry": 0.23, "isotope": "59Co", "quadrupole_coupling_size_MHz": 151, "highest_NQR_line_MHz": 32.2}, "O1": {"Vzz_1e21_V_per_m2": 4.01, "asymmetry": 0.5, "isotope": "17O", "quadrupole_coupling_size_MHz": 2.48, "highest_NQR_line_MHz": 0.713}, "O2": {"Vzz_1e21_V_per_m2": 4.03, "asymmetry": 0.55, "isotope": "17O", "quadrupole_coupling_size_MHz": 2.5, "highest_NQR_line_MHz": 0.711}, "O3": {"Vzz_1e21_V_per_m2": 2.82, "asymmetry": 0.81, "isotope": "17O", "quadrupole_coupling_size_MHz": 1.74, "highest_NQR_line_MHz": 0.476}, "O4": {"Vzz_1e21_V_per_m2": 3.95, "asymmetry": 0.44, "isotope": "17O", "quadrupole_coupling_size_MHz": 2.44, "highest_NQR_line_MHz": 0.707}, "O5": {"Vzz_1e21_V_per_m2": 3.68, "asymmetry": 0.84, "isotope": "17O", "quadrupole_coupling_size_MHz": 2.28, "highest_NQR_line_MHz": 0.619}, "O6": {"Vzz_1e21_V_per_m2": 3.3, "asymmetry": 0.72, "isotope": "17O", "quadrupole_coupling_size_MHz": 2.04, "highest_NQR_line_MHz": 0.567}}}, "ground_state": {"method": "r²SCAN+U", "program": "dft", "energy_above_hull_meV_per_atom": 69, "magnetic_order": "antiferromagnetic"}, "notes_on_the_results": {"notes": ["By Löwdin's projections, Cu's d orbitals hold 9.05 electrons, and dxy + dx²−y² − (dxz + dyz)/2 − dz² is +0.01, with z along the axis of Vzz. These counts move charge from anions to cations, so they compare only between sites with like neighbours, and to about 0.03 electron. A positive imbalance makes Vzz more positive, but uneven p orbitals, which aren't counted, often outweigh it.", "Where the asymmetry is near 1, Vzz's sign and axis say little.", "The remaining notes are on the crystal's structure and ground state.", "The crystal's relaxation began in space group C2/m with 22 atoms in the primitive cell, and didn't keep that symmetry.", "The electrons with a U may settle in several states, and this is the lowest that a search found in this cell."]}, "run_times": {"this_property": ["r²SCAN+U single point with electric field gradients (44 atoms, 120 k-points, spin-polarised): 4.6 min on 16 vCPUs (Intel Xeon).", "r²SCAN+U single point (44 atoms, 120 k-points, spin-polarised): 5.0 min on 16 vCPUs (Intel Xeon).", "Together these used 2.6 vCPU-hours."]}}